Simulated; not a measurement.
{"formula": "V3O5F", "space_group": "P-1", "property": "electric field gradients and quadrupole couplings", "method": {"name": "r²SCAN+U (U = 1 eV on V)", "program": "dft", "known_error": "In our tests on 74 crystals, none a known magnet or with a U, 83 quadrupole couplings lay typically 10% from the measured ones, but small ones can be far off, and in four salts with nearly degenerate d orbitals Fe's Mössbauer splittings were mostly 1.6 to 3 times too large."}, "notes": ["The gradients are for atoms at rest. Vzz is the tensor's principal value of largest size. A coupling is the size of eQVzz/h, for the isotope's tabulated quadrupole moment Q (Stone, IAEA, INDC(NDS)-0833, 2021). A site's number counts its element's sites in the structure's order.", "The gradients are those of the magnetic state, whose order, uneven filling of the orbitals or slight distortion can give a site a gradient or an asymmetry that the structure's symmetry forbids. Where it makes a site's atoms differ, the largest is given. An NQR line leaves out the hyperfine field of that order, which would split it.", "The remaining notes are on the crystal's structure and ground state.", "In our tests on oxides, the gap in r²SCAN with a U missed measured ones by 0.5 eV on average, and was about as often too wide as too narrow.", "r²SCAN+U can choose the wrong magnetic order, or give one to a crystal that really has none."], "caution": "The crystal's structure or ground state is in some doubt; see the notes after the results.", "values": {"sites": {"V1": {"Vzz_1e21_V_per_m2": 6.26, "asymmetry": 0.15, "Vzz_axis": "at 89° to its shortest bond (to O)", "isotope": "51V", "quadrupole_coupling_size_MHz": 7.88, "highest_NQR_line_MHz": 1.68}, "V2": {"Vzz_1e21_V_per_m2": -8.29, "asymmetry": 0.54, "Vzz_axis": "at 68° to its shortest bond (to O)", "isotope": "51V", "quadrupole_coupling_size_MHz": 10.4, "highest_NQR_line_MHz": 2.17}, "V3": {"Vzz_1e21_V_per_m2": 10.0, "asymmetry": 0.18, "Vzz_axis": "towards a neighbouring O", "isotope": "51V", "quadrupole_coupling_size_MHz": 12.6, "highest_NQR_line_MHz": 2.69}, "V4": {"Vzz_1e21_V_per_m2": -2.21, "asymmetry": 0.44, "Vzz_axis": "towards a neighbouring O", "isotope": "51V", "quadrupole_coupling_size_MHz": 2.78, "highest_NQR_line_MHz": 0.584}, "O1": {"Vzz_1e21_V_per_m2": -2.55, "asymmetry": 0.59, "isotope": "17O", "quadrupole_coupling_size_MHz": 1.58, "highest_NQR_line_MHz": 0.447}, "O2": {"Vzz_1e21_V_per_m2": 1.84, "asymmetry": 0.41, "isotope": "17O", "quadrupole_coupling_size_MHz": 1.14, "highest_NQR_line_MHz": 0.331}, "O3": {"Vzz_1e21_V_per_m2": 2.09, "asymmetry": 0.68, "isotope": "17O", "quadrupole_coupling_size_MHz": 1.3, "highest_NQR_line_MHz": 0.361}, "O4": {"Vzz_1e21_V_per_m2": -2.55, "asymmetry": 0.71, "isotope": "17O", "quadrupole_coupling_size_MHz": 1.58, "highest_NQR_line_MHz": 0.438}, "O5": {"Vzz_1e21_V_per_m2": -2.51, "asymmetry": 0.12, "isotope": "17O", "quadrupole_coupling_size_MHz": 1.55, "highest_NQR_line_MHz": 0.464}, "F": {"Vzz_1e21_V_per_m2": -8.38, "asymmetry": 0.39}}}, "structure": {"cell": {"a": 5.443, "b": 5.449, "c": 6.925, "alpha": 73.6, "beta": 73.73, "gamma": 73.56}, "sites": [["V", "1a", 0, 0, 0], ["V", "1b", 0, 0, 0.5], ["V", "2i", 0.2969, 0.3705, 0.1642], ["V", "2i", 0.3426, 0.3446, 0.6497], ["O", "2i", 0.03, 0.6384, 0.172], ["O", "2i", 0.1096, 0.1078, 0.1987], ["O", "2i", 0.2383, 0.2321, 0.4714], ["O", "2i", 0.3043, 0.6919, 0.501], ["O", "2i", 0.4296, 0.4247, 0.8739], ["F", "2i", 0.3718, 0.9595, 0.8264]], "relaxed_in": "r²SCAN+U (U = 1 eV on V)", "starting_structure": "a calculated one from the Materials Project"}, "ground_state": {"method": "r²SCAN+U", "program": "dft", "energy_above_hull_meV_per_atom": 11, "magnetic_order": "ferromagnetic"}, "notes_on_the_results": {"notes": ["By Löwdin's projections, V1's d orbitals hold 3.20 electrons, and dxy + dx²−y² − (dxz + dyz)/2 − dz² is +0.19, with z along the axis of Vzz; V2's d orbitals hold 3.20 electrons, and dxy + dx²−y² − (dxz + dyz)/2 − dz² is −0.51, with z along the axis of Vzz; V3's d orbitals hold 3.15 electrons, and dxy + dx²−y² − (dxz + dyz)/2 − dz² is +0.54, with z along the axis of Vzz. These counts move charge from anions to cations, so they compare only between sites with like neighbours, and to about 0.03 electron. A positive imbalance makes Vzz more positive, but uneven p orbitals, which aren't counted, often outweigh it.", "The remaining notes are on the crystal's structure and ground state.", "The crystal lies 11 meV per atom above another structure of this formula, one from the Materials Project in space group Pmn2_1.", "The electrons with a U may settle in several states, and this is the lowest that a search found in this cell."]}, "run_times": {"this_property": ["r²SCAN+U single point with electric field gradients (18 atoms, 240 k-points, spin-polarised): 1.9 min on 16 vCPUs (Intel Xeon).", "r²SCAN+U single point (18 atoms, 240 k-points, spin-polarised): 2.4 min on 16 vCPUs (Intel Xeon).", "Together these used 69 vCPU-minutes."]}}